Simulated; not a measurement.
{"material": "amorphous Hf₉₃Zr₇ oxide", "nominal_atomic_percent": {"Hf": 31.0, "O": 66.67, "Zr": 2.33}, "how_its_cells_were_made": "The learned potential PET-MAD-S 1.6 cooled 6 melts of about 100 atoms (starting temperature 4200 to 4500 K) at 93 to 290 K/ps, with its pressure corrected to DFT's, to 45% of their starting temperature, and then to 300 K in a few ps. VASP, in r²SCAN+rVV10 without spin, then relaxed each glass's atoms and volume at 0 K. Springs kept the hot anions from pairing. So fast a quench leaves more disorder than a real glass has, and the composition may really crystallise or unmix.", "cell": "Number 1 of 6. One cell's values scatter about the glass's.", "atoms_in_the_cell": {"Hf": 31, "O": 66, "Zr": 2}, "structure": {"method": "A learned potential's quench, last relaxed in r²SCAN+rVV10 by our DFT code.", "cubic_cell_side_angstrom": 10.629, "positions_angstrom": {"Hf": [[1.02, 8.04, 4.47], [9.65, 1.41, 9.98], [0.8, 6.42, 7.35], [8.86, 8.11, 6.03], [3.9, 8.97, 10.16], [4.48, 1.66, 7.3], [9.45, 8.84, 8.92], [5.99, 2.8, 10.03], [3.42, 4.3, 1.17], [0.32, 2.39, 2.57], [1.44, 9.95, 7.61], [2.58, 1.19, 10.41], [4.64, 1.13, 2.38], [10.54, 0.59, 5.15], [3.73, 10.02, 5.08], [5.97, 4.86, 3.23], [0.94, 6.97, 0.13], [8.96, 4.89, 1.76], [7.16, 1.12, 5.27], [4.06, 7.81, 2.33], [5.73, 8.07, 7.73], [9.27, 4.51, 8.77], [6.78, 6.51, 0.14], [7.83, 1.83, 2.11], [9.97, 9.45, 2.18], [2.98, 3.48, 4.32], [4.05, 5.5, 8.85], [7.12, 9.79, 0.21], [3.82, 6.59, 5.33], [1.46, 3.07, 7.44], [6.76, 8.51, 3.81]], "O": [[8.94, 0.39, 1.09], [5.68, 9.39, 9.33], [4.89, 8.46, 5.9], [5.34, 6.96, 3.81], [9.41, 7.04, 7.75], [0.12, 0.01, 9.1], [2.62, 5.41, 10.39], [7.33, 4.14, 4.64], [5.32, 0.46, 5.8], [5.16, 3.79, 8.26], [2.21, 7.53, 6.31], [2.0, 3.47, 2.41], [6.14, 6.41, 8.91], [7.58, 9.8, 5.12], [0.0, 4.43, 6.81], [2.76, 7.83, 0.79], [3.31, 10.59, 7.01], [0.74, 2.52, 4.66], [4.97, 6.13, 6.92], [7.87, 9.08, 2.22], [5.2, 4.71, 10.63], [10.11, 9.58, 6.86], [8.96, 1.58, 3.75], [7.93, 8.03, 10.24], [3.04, 8.18, 4.01], [0.94, 8.1, 8.66], [3.83, 7.54, 8.78], [4.03, 2.39, 0.63], [4.79, 4.65, 4.95], [2.36, 5.35, 4.58], [10.53, 2.94, 8.92], [5.02, 9.63, 3.23], [6.37, 1.38, 3.47], [2.6, 10.15, 9.33], [8.15, 4.56, 7.07], [9.89, 9.18, 4.3], [10.46, 6.82, 5.5], [7.32, 6.12, 2.15], [7.01, 3.63, 1.83], [2.42, 5.05, 7.69], [5.23, 1.3, 9.08], [7.63, 7.1, 4.88], [0.21, 5.69, 9.29], [3.69, 10.5, 1.02], [8.26, 10.52, 9.39], [7.95, 2.74, 9.55], [3.14, 2.81, 6.21], [9.44, 2.92, 1.21], [4.19, 5.79, 2.18], [9.81, 4.16, 3.43], [2.74, 2.3, 8.77], [10.63, 5.76, 1.32], [10.29, 8.59, 0.26], [1.58, 9.9, 5.29], [8.3, 5.24, 10.41], [6.26, 2.48, 6.51], [8.98, 1.83, 6.13], [7.58, 8.63, 7.54], [0.87, 1.6, 0.62], [6.34, 1.04, 0.88], [4.55, 3.31, 2.88], [0.9, 1.21, 6.87], [0.43, 0.4, 3.0], [3.37, 1.13, 3.89], [0.72, 8.01, 2.52], [5.53, 8.14, 0.91]], "Zr": [[6.24, 4.46, 6.52], [9.32, 3.7, 5.34]]}}, "density": {"method": "The volume that VASP's r²SCAN+rVV10 gave after the learned potential's quench.", "known_error": "It was 4% from the measured density (root mean square) in 45 oxide glasses and dense films.", "g_per_cm3": 9.36}, "thermal_conductivity": {"method": "Calculated by the harmonic theory of Allen and Feldman, in r²SCAN+rVV10 without spin, by our plane-wave PAW DFT code. That relaxed the cell's atoms again at its volume, to 0.003 eV/Å, and found its force constants by perturbation theory, at 500 eV and Γ. They were interpolated to 4×4×4 wavevectors, with the long-ranged forces of the Born charges. A mode's diffusivity sums its couplings to the others by the heat flux, and we gave that sum's delta function a Gaussian's standard deviation of 1.2 meV, which is four spacings of the lower half of the modes. The modes have Bose–Einstein statistics, and the structure is frozen at every temperature. Anharmonicity, the long free paths of sound waves, any electrons' heat and a film's interfaces are left out.", "known_error": "It usually reads low, and it failed its check on films. For about 55 bulk oxide glasses at room temperature, it gave a median 0.8 of the measured value, and 0.65 to 1.1 for eight in ten. About a quarter of those were measured as diffusivities, which we multiplied by our own heat capacities. For 19 oxide and nitride films the median was 0.8 too, but that range was 0.5 to 1.6, and it predicted the changes between one laboratory's films no better than assuming none. In–Zn and In–Ga–Zn oxides read 0.45 to 0.75, and no oxide of Hf or Zr could be checked. Other temperatures are nearly unchecked, and the cold values can be much lower still, as Si₃N₄'s was at 100 K.", "at_300_k_w_per_m_k": 0.879, "along_x_y_and_z_at_300_k_w_per_m_k": [0.892, 0.806, 0.94], "by_temperature_w_per_m_k": {"100 K": 0.419, "150 K": 0.586, "200 K": 0.716, "250 K": 0.811, "300 K": 0.879, "400 K": 0.965, "500 K": 1.01, "600 K": 1.04}}, "dielectric_response": {"method": "Perturbation theory in r²SCAN+rVV10 by our DFT code, on a shifted 2×2×2 mesh, with the ions' part from the harmonic modes at Γ. One soft mode can dominate that part in a cell.", "known_error": "These weren't themselves checked against measurements. In 356 oxide cells both constants were a median 2% above those of a method in VASP, whose static constant erred by about 25% against measured oxides. That one was 1.6 to 1.8 times too high for five of nine films with much La or Zr, and only 0.4 to 0.6 of the four highest measured constants, those of Nb₂O₅, SrTa₂O₆, LaLuO₃ and a bismuth borate.", "electronic_dielectric_constant": 4.46, "static_dielectric_constant": 20.8, "mean_born_charges_e": {"Hf": 4.99, "O": -2.5, "Zr": 5.01}}, "notes_on_the_results": {"remarks": ["1 of the 6 melts showed Bragg peaks at first, and ended amorphous only when cooled again, faster."]}, "run_times": ["r²SCAN+rVV10 relaxation, perturbation theory with a field and Allen–Feldman sums in our DFT code (99 atoms): 750 s on 16 vCPUs (AMD EPYC)."]}